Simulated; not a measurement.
{"formula": "In2Ga3P3S3", "space_group": "Pmm2", "property": "spin–orbit splittings at the band edges", "method": {"name": "r²SCAN with spin–orbit coupling", "program": "dft", "known_error": "In our tests on 11 semiconductors with no atom heavier than tellurium, r²SCAN's split-off energies were typically 5% under the measured ones (in Carrier and Wei, arXiv:cond-mat/0403409), while its gaps are usually too narrow, and its spin splittings have had only one test against measurement (Sakano et al., arXiv:1205.3005)."}, "notes": ["The bands, and so the gap, were made self-consistent with spin–orbit coupling, with no atom moved.", "Coordinates of k are in the reciprocal axes of the conventional cell.", "The remaining notes are on the crystal's structure and ground state.", "The gap in r²SCAN is typically 20 to 30% too narrow, by our tests."], "structure": {"cell": {"a": 3.898, "b": 11.933, "c": 5.485}, "sites": [["In", "2g", 0, 0.3367, 0], ["Ga", "1a", 0, 0, 0.0151], ["Ga", "2h", 0.5, 0.1587, 0.5104], ["P", "1c", 0.5, 0, 0.7684], ["P", "2g", 0, 0.1603, 0.2655], ["S", "1b", 0, 0.5, 0.2535], ["S", "2h", 0.5, 0.3288, 0.7096]], "relaxed_in": "r²SCAN", "starting_structure": "a calculated one, made by putting other elements into a structure from the Materials Project or the Crystallography Open Database and relaxing it with the learned potential PET-OMat"}, "values": {"r²SCAN_gap_without_the_coupling_eV": 1.57, "r²SCAN_gap_with_the_coupling_eV": 1.57, "valence_top_at": "zone-boundary point k = (0, 0.5, 0)", "conduction_bottom_at": "Γ", "valence_spin_splitting_meV": 0, "valence_spin_splitting_coefficient_α_eV_Å": "under 0.05", "conduction_spin_splitting_meV": 0, "conduction_spin_splitting_coefficient_α_eV_Å": "under 0.05"}, "ground_state": {"method": "r²SCAN", "program": "dft", "energy_above_hull_meV_per_atom": 32, "magnetic_order": "none"}, "notes_on_the_results": {"notes": ["Without the coupling, neither edge is a threefold level that lies clear of the other bands, so no split-off energy is given.", "Spins at the valence edge: the band's two branches lie within 1 meV of each other. Near the zone-boundary point k = (0, 0.5, 0) they have no splitting that is linear in k, or one with a coefficient under 0.05 eV Å. The fit gives about 0.012, which is too small to be resolved here.", "Spins at the conduction edge: the band's two branches lie within 1 meV of each other. Near Γ they have no splitting that is linear in k, or one with a coefficient under 0.05 eV Å. The fit gives about 0.013, which is too small to be resolved here."]}, "run_times": {"this_property": ["r²SCAN+SOC single point with band energies (11 atoms, 40 k-points, with a search for the band edges over many further k-points): 39 s on 16 vCPUs (AMD EPYC)."]}}